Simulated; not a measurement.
{"formula": "KBe2B3O7", "space_group": "C2/c", "property": "phonon spectrum", "method": {"name": "harmonic phonons by finite displacements in r²SCAN", "program": "The DFT code for the forces and phonopy 4.13 for the interpolation, with our own scripts for the force constants and sums", "known_error": "In our tests of r²SCAN on insulators without moments, the highest optical frequency at Γ, without any longitudinal shift, was typically 1.3% from the measured one (91 crystals) and the entropy at 298 K 1.2% (62), with nine in ten within about 6 and 4%, but one soft polar mode was 30% too low."}, "notes": ["The force constants are from frozen waves at 6 distinct wavevectors, on a superlattice that is at least 13 Å across.", "The LO–TO splitting is from Born charges and ε∞ found by perturbation theory with r²SCAN.", "The optical frequencies at Γ are without the shift of the longitudinal modes.", "The sums over the modes are given whether or not the crystal survives to each temperature, and leave out anharmonicity and thermal expansion.", "An instability between the calculated wavevectors could be missed, as could a weak one to a uniform strain.", "The Debye temperature is that of a Debye spectrum with the same mean frequency, and can lie far from the usual one, which rests on the sound waves.", "The dispersion's lines are in the reciprocal axes of the conventional cell, and run from Γ up to the wave that doubles the primitive cell. A point with * is interpolated, which is least sure for the lowest branches, and can make a real mode imaginary. At ζ = 0 the longitudinal modes have their shift for that direction.", "Wavevectors q are in the reciprocal axes of the conventional cell.", "The remaining notes are on the crystal's structure and ground state.", "The gap in r²SCAN is typically 20 to 30% too narrow, by our tests."], "values": {"has_imaginary_modes": false, "highest_frequency_cm-1": 1548, "optical_frequencies_at_gamma_cm-1": [82, 91, 103, 106, 121, 124, 142, 142, 157, 158, 160, 162, 188, 201, 211, 241, 254, 261, 293, 306, 344, 357, 370, 386, 392, 406, 414, 416, 428, 506, 507, 519, 534, 540, 571, 572, 591, 604, 633, 636, 638, 657, 685, 692, 694, 700, 702, 740, 762, 764, 773, 779, 793, 793, 829, 874, 878, 895, 899, 1006, 1019, 1052, 1071, 1187, 1210, 1257, 1293, 1332, 1352, 1367, 1376, 1436, 1441, 1447, 1493], "highest_longitudinal_frequency_at_gamma_cm-1": 1528, "frequencies_at_zone_boundary_cm-1": {"q = (0, 0, 1/2)": [68, 68, 79, 79, 99, 99, 119, 119, 139, 139, 157, 157, 161, 161, 169, 169, 202, 202, 234, 234, 291, 291, 300, 300, 357, 357, 390, 390, 419, 419, 434, 434, 505, 505, 525, 525, 550, 550, 579, 579, 620, 620, 643, 643, 668, 668, 696, 696, 723, 723, 754, 754, 768, 768, 798, 798, 840, 840, 883, 883, 891, 891, 1016, 1016, 1061, 1061, 1205, 1205, 1277, 1277, 1338, 1338, 1372, 1372, 1443, 1443, 1471, 1471], "q = (1, 0, 0)": [71, 80, 88, 105, 117, 122, 124, 130, 140, 140, 157, 158, 162, 164, 194, 199, 213, 238, 254, 258, 267, 271, 343, 346, 351, 356, 365, 367, 370, 434, 443, 449, 451, 453, 486, 507, 549, 557, 585, 591, 625, 651, 652, 661, 665, 668, 677, 699, 708, 724, 749, 751, 763, 769, 782, 782, 813, 828, 834, 864, 954, 982, 985, 990, 1081, 1098, 1185, 1243, 1282, 1308, 1314, 1347, 1369, 1380, 1435, 1438, 1485, 1548], "q = (1/2, 1/2, 1/2)": [72, 92, 99, 103, 110, 116, 122, 132, 141, 145, 152, 160, 163, 164, 165, 183, 186, 215, 244, 252, 260, 278, 324, 336, 348, 378, 385, 396, 402, 408, 416, 431, 467, 477, 524, 529, 547, 560, 570, 591, 614, 626, 644, 656, 665, 667, 691, 714, 721, 724, 732, 739, 779, 781, 786, 794, 804, 830, 846, 867, 930, 935, 1009, 1016, 1072, 1075, 1192, 1227, 1281, 1290, 1339, 1339, 1381, 1382, 1433, 1455, 1473, 1499], "q = (1/2, 1/2, 0)": [74, 75, 103, 106, 114, 124, 130, 139, 141, 144, 149, 151, 160, 165, 171, 174, 193, 220, 228, 241, 274, 294, 305, 312, 357, 361, 383, 384, 407, 421, 422, 461, 471, 485, 518, 522, 548, 559, 566, 583, 621, 632, 651, 653, 661, 666, 689, 697, 712, 714, 744, 758, 759, 770, 784, 809, 818, 818, 856, 864, 929, 932, 1005, 1022, 1068, 1074, 1202, 1214, 1277, 1300, 1328, 1356, 1373, 1404, 1438, 1450, 1502, 1509], "q = (1, 0, 1/2)": [90, 90, 98, 98, 113, 113, 134, 134, 139, 139, 158, 158, 168, 168, 199, 199, 220, 220, 259, 259, 286, 286, 300, 300, 358, 358, 365, 365, 404, 404, 434, 434, 477, 477, 502, 502, 553, 553, 585, 585, 631, 631, 654, 654, 678, 678, 698, 698, 721, 721, 735, 735, 759, 759, 779, 779, 824, 824, 859, 859, 957, 957, 1000, 1000, 1086, 1086, 1205, 1205, 1296, 1296, 1332, 1332, 1376, 1376, 1432, 1432, 1514, 1514]}, "dispersion_cm-1": {"(ζ, 0, 0)": {"ζ = 0": [0, 0, 0, 82, 91, 103, 106, 121, 126, 142, 142, 157, 158, 160, 173, 188, 201, 211, 241, 254, 261, 293, 306, 344, 357, 370, 386, 392, 406, 414, 418, 428, 506, 508, 519, 536, 540, 571, 572, 591, 604, 633, 636, 641, 674, 685, 694, 696, 700, 724, 740, 762, 773, 779, 779, 793, 805, 829, 874, 878, 895, 899, 1007, 1019, 1052, 1071, 1210, 1257, 1264, 1293, 1332, 1367, 1376, 1411, 1441, 1447, 1485, 1493], "ζ = 1/2*": [57, 78, 80, 102, 106, 110, 126, 141, 145, 146, 147, 153, 160, 172, 173, 178, 201, 206, 228, 254, 259, 294, 321, 326, 346, 370, 386, 386, 402, 419, 426, 432, 487, 488, 513, 519, 540, 548, 568, 594, 629, 635, 646, 659, 669, 677, 685, 698, 712, 718, 744, 761, 763, 763, 785, 790, 811, 813, 872, 876, 913, 923, 1001, 1028, 1069, 1075, 1193, 1248, 1271, 1306, 1324, 1368, 1370, 1393, 1437, 1439, 1486, 1523], "ζ = 1": [71, 80, 88, 105, 117, 122, 124, 130, 140, 140, 157, 158, 162, 164, 194, 199, 213, 238, 254, 258, 267, 271, 343, 346, 351, 356, 365, 367, 370, 434, 443, 449, 451, 453, 486, 507, 549, 557, 585, 591, 625, 651, 652, 661, 665, 668, 677, 699, 708, 724, 749, 751, 763, 769, 782, 782, 813, 828, 834, 864, 954, 982, 985, 990, 1081, 1098, 1185, 1243, 1282, 1308, 1314, 1347, 1369, 1380, 1435, 1438, 1485, 1548]}, "(0, ζ, 0)": {"ζ = 0": [0, 0, 0, 82, 91, 103, 106, 121, 124, 142, 145, 157, 158, 162, 170, 189, 201, 211, 241, 254, 263, 293, 306, 345, 357, 369, 386, 392, 406, 414, 416, 428, 506, 507, 519, 534, 545, 571, 572, 591, 604, 633, 636, 638, 657, 692, 694, 695, 700, 702, 747, 762, 764, 779, 781, 793, 793, 829, 874, 886, 895, 970, 1006, 1019, 1055, 1071, 1187, 1210, 1274, 1293, 1332, 1352, 1376, 1420, 1436, 1441, 1493, 1528], "ζ = 1/2*": [62, 78, 83, 99, 114, 124, 126, 133, 134, 140, 156, 157, 164, 171, 176, 182, 186, 220, 228, 255, 279, 289, 303, 317, 337, 359, 388, 389, 415, 421, 424, 465, 481, 489, 497, 519, 547, 551, 563, 598, 614, 640, 648, 649, 660, 668, 684, 704, 704, 717, 747, 756, 766, 771, 784, 797, 817, 825, 843, 854, 937, 977, 996, 1004, 1067, 1088, 1187, 1225, 1279, 1296, 1326, 1350, 1372, 1395, 1432, 1467, 1473, 1541], "ζ = 1": [71, 80, 88, 105, 117, 122, 124, 130, 140, 140, 157, 158, 162, 164, 194, 199, 213, 238, 254, 258, 267, 271, 343, 346, 351, 356, 365, 367, 370, 434, 443, 449, 451, 453, 486, 507, 549, 557, 585, 591, 625, 651, 652, 661, 665, 668, 677, 699, 708, 724, 749, 751, 763, 769, 782, 782, 813, 828, 834, 864, 954, 982, 985, 990, 1081, 1098, 1185, 1243, 1282, 1308, 1314, 1347, 1369, 1380, 1435, 1438, 1485, 1548]}, "(0, 0, ζ)": {"ζ = 0": [0, 0, 0, 85, 91, 103, 106, 121, 134, 142, 142, 157, 158, 160, 162, 188, 209, 211, 241, 254, 261, 293, 306, 344, 357, 370, 386, 392, 406, 414, 418, 428, 506, 507, 519, 540, 542, 571, 572, 591, 604, 633, 636, 639, 659, 685, 693, 694, 700, 740, 744, 762, 773, 773, 779, 793, 829, 867, 874, 878, 895, 899, 1011, 1019, 1052, 1071, 1201, 1210, 1257, 1293, 1332, 1352, 1367, 1376, 1441, 1441, 1447, 1493], "ζ = 1/4*": [42, 49, 63, 87, 88, 105, 108, 114, 134, 147, 151, 154, 159, 161, 163, 183, 205, 210, 237, 240, 273, 293, 300, 336, 350, 358, 388, 396, 411, 423, 426, 428, 501, 515, 516, 534, 543, 565, 574, 584, 612, 629, 637, 643, 661, 678, 693, 700, 706, 736, 746, 759, 770, 771, 789, 795, 831, 857, 879, 879, 892, 897, 1013, 1018, 1055, 1067, 1203, 1208, 1263, 1289, 1334, 1346, 1369, 1375, 1442, 1445, 1451, 1488], "ζ = 1/2": [68, 68, 79, 79, 99, 99, 119, 119, 139, 139, 157, 157, 161, 161, 169, 169, 202, 202, 234, 234, 291, 291, 300, 300, 357, 357, 390, 390, 419, 419, 434, 434, 505, 505, 525, 525, 550, 550, 579, 579, 620, 620, 643, 643, 668, 668, 696, 696, 723, 723, 754, 754, 768, 768, 798, 798, 840, 840, 883, 883, 891, 891, 1016, 1016, 1061, 1061, 1205, 1205, 1277, 1277, 1338, 1338, 1372, 1372, 1443, 1443, 1471, 1471]}}, "density_of_states": {"bin_width_cm-1": 100, "percent_of_modes": [4, 17, 7, 8, 7, 8, 9, 11, 5, 3, 5, 1, 4, 5, 4, 1]}, "mean_frequency_cm-1": 624, "mean_frequency_by_element_cm-1": {"K": 134, "Be": 674, "B": 923, "O": 551}, "debye_temperature_of_the_mean_frequency_K": 1196, "widest_gap_cm-1": 87, "branch_groups": [{"branches": 64, "range_cm-1": [0, 1029], "kinetic_energy_percent": {"O": 57, "Be": 18, "B": 15}}, {"branches": 2, "range_cm-1": [1052, 1098], "kinetic_energy_percent": {"O": 82, "Be": 12}}, {"branches": 8, "range_cm-1": [1185, 1420], "kinetic_energy_percent": {"B": 67, "O": 32}}, {"branches": 4, "range_cm-1": [1429, 1548], "kinetic_energy_percent": {"B": 70, "O": 29}}], "zero_point_energy_meV_per_atom": 116.0, "vibrational_free_energy_meV_per_atom": {"50 K": 116, "100 K": 115, "200 K": 109, "298 K": 98, "600 K": 38, "1000 K": -90}, "vibrational_entropy_J_per_K_mol_atoms": {"50 K": 0.8, "100 K": 3.2, "200 K": 8.3, "298 K": 13.0, "600 K": 24.9, "1000 K": 35.9}, "isochoric_heat_capacity_J_per_K_mol_atoms": {"50 K": 2.0, "100 K": 5.1, "200 K": 9.9, "298 K": 13.7, "600 K": 20.0, "1000 K": 22.8}, "isochoric_specific_heat_at_298_K_J_per_g_K": 0.883, "mean_on_site_force_constant_N_per_m": {"K": 46, "Be": 269, "B": 669, "O": 417}, "rms_displacement_along_one_axis_at_298_K_Å": {"K": 0.116, "Be": 0.084, "B": 0.087, "O": 0.099}, "rms_displacement_along_one_axis_at_0_K_Å": {"K": 0.059, "Be": 0.06, "B": 0.054, "O": 0.059}, "rms_displacement_by_axis_at_298_K_Å": {"K": {"a": 0.101, "b": 0.107, "c": 0.129}, "Be": {"a": 0.08, "b": 0.073, "c": 0.099}, "B": {"a": 0.073, "b": 0.072, "c": 0.108}, "O": {"a": 0.078, "b": 0.077, "c": 0.131}}}, "structure": {"cell": {"a": 10.395, "b": 8.984, "c": 6.531, "beta": 114.71}, "sites": [["K", "4e", 0, 0.1777, 0.25], ["Be", "8f", 0.1545, 0.2097, 0.843], ["B", "4e", 0, 0.5502, 0.25], ["B", "8f", 0.2485, 0.0193, 0.1836], ["O", "4e", 0, 0.7024, 0.25], ["O", "8f", 0.1142, 0.4661, 0.2643], ["O", "8f", 0.1502, 0.0705, 0.6969], ["O", "8f", 0.2211, 0.1658, 0.1174]], "relaxed_in": "r²SCAN", "starting_structure": "a measured one from the Crystallography Open Database"}, "ground_state": {"method": "r²SCAN", "program": "dft", "energy_above_hull_meV_per_atom": 8, "magnetic_order": "none"}, "notes_on_the_results": {"notes": ["The zone's boundary is listed only where a wave doubles the cell. The softest mode there has 55% of its kinetic energy on O, 24% on K and 15% on B."]}, "run_times": {"this_property": ["r²SCAN single point (26 atoms, 4×4×4 k-mesh): 14 s on 4 vCPUs (AMD EPYC).", "r²SCAN single point, 181 runs: from 7 s (26 atoms, 4×4×4 k-mesh) to 21 s (52 atoms, 32 k-points) on 16 vCPUs (AMD EPYC), summing to 45 min.", "r²SCAN DFPT permittivity and Born charges with their ground state (26 atoms, 36 k-points, further k-points of its own for the field's response): 14 s on 16 vCPUs (AMD EPYC).", "phonopy, phonon spectrum and thermal properties from given force constants (26 atoms): 8 s on 4 vCPUs (AMD EPYC).", "phonopy, phonon density of states from given force constants (26 atoms): 4 s on 4 vCPUs (AMD EPYC).", "phonopy, phonon dispersion from given force constants (26 atoms): 2 s on 4 vCPUs (AMD EPYC).", "Together these used 12 vCPU-hours."]}}